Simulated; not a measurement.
{"formula": "Ho2Te4O11", "space_group": "C2/c", "property": "lattice thermal conductivity", "of": {"temperature_K": 300}, "method": {"name": "the phonons' Boltzmann equation with three-phonon, four-phonon and isotope scattering, and wave-like tunnelling between branches, on forces from r²SCAN", "program": "Our DFT code, phono3py 4.13 and FourPhonon 1.3, with our own scripts for the force constants", "known_error": "In our test of r²SCAN near 300 K on 44 crystals that are bonded in three dimensions, it lay typically 13% above single crystals' measured values and 50% above polycrystals', and one in ten was off by a factor of 2."}, "notes": ["The conductivity is a mean over directions, for the perfect lattice as it is at 0 K, whether or not that survives to this temperature.", "The force constants were fitted to the forces in 70 randomly displaced supercells, with Born charges found by perturbation theory in our DFT code with r²SCAN.", "The strongest bonds set the cubic forces' share, which says little of a loosely held atom.", "The carriers' medians are weighted by the heat that each mode carries, and that of the free path needn't be the product of the other two. These medians follow whichever modes still carry the heat, so more scattering can raise them.", "The carriers' speed along a direction is only its part that way, and the figures that name no direction are of the mean.", "Branches are counted from the lowest at each wavevector.", "The phonons' mesh has 162 wavevectors, and a listed mode's share of the heat is that of all its equivalent wavevectors together. The modes nearest Γ also stand for the longer waves that the mesh misses, so their shares, and those of the lowest frequencies, depend on the mesh.", "Tunnelling between branches is in the conductivity, and is left out of the shares of the heat and of the medians.", "The 4f levels of Ho, which scatter phonons and hold heat in a real crystal, are left out.", "An element's sites are numbered in the order in which the structure lists them.", "Wavevectors q are in the reciprocal axes of the conventional cell.", "Our tests of these vibrations against measurement had no crystal with a partly filled 4f shell in the core.", "The values leave out spin–orbit coupling.", "The remaining notes are on the crystal's structure and ground state.", "Ho is calculated as trivalent, with its 4f electrons held in the core, so their moment and levels are left out. Its PAW file is pslibrary's, regenerated with an added f projector that was set by agreement with VASP.", "The gap in r²SCAN is usually too narrow, but the 4f levels that are left out, above all Pr's and Tb's, can really lie inside a wide gap, and make the real one narrower still.", "The ground state's values with spin–orbit coupling are our DFT code's without it, plus the changes that VASP finds in r²SCAN, since our DFT code can't add it with our PAW files that hold 4f electrons in the core."], "values": {"conductivity_W_per_m_K": 2.5, "conductivity_by_axis_W_per_m_K": {"a": 3.2, "b": 2.6, "c": 2.3}, "principal_conductivities_W_per_m_K": [1.4, 2.6, 3.6], "isotopically_pure_conductivity_W_per_m_K": 2.5, "conductivity_in_100_nm_grains_W_per_m_K": 1.8, "conductivity_by_axis_within_one_100_nm_grain_W_per_m_K": {"a": 2.4, "b": 1.9, "c": 1.6}, "frequency_below_which_heat_is_carried_in_100_nm_grains_cm-1": {"50%": 49, "90%": 188}, "percent_of_heat_by_the_lowest_three_branches_in_100_nm_grains": 44, "lattice_thermal_diffusivity_mm2_per_s": 1.1, "isochoric_heat_capacity_MJ_per_m3_K": 2.28, "heat_carriers": {"median_free_path_nm": 33, "median_speed_km_per_s": 2.4, "median_lifetime_ps": 13, "percent_of_heat_capacity_that_carries_half_the_heat": 0.44}, "heat_carriers_along_the_best_direction": {"median_speed_km_per_s": 2.0, "median_lifetime_ps": 12, "percent_of_heat_capacity_that_carries_half_the_heat": 0.29}, "heat_carriers_along_the_worst_direction": {"median_speed_km_per_s": 1.5, "median_lifetime_ps": 14, "percent_of_heat_capacity_that_carries_half_the_heat": 0.24}, "frequency_below_which_heat_is_carried_cm-1": {"50%": 41, "90%": 138}, "percent_of_heat_by_frequency_cm-1": {"0 to 50": 65, "50 to 100": 21, "100 to 150": 5, "150 to 200": 3, "200 to 250": 1, "250 to 300": 1, "over 300": 4}, "percent_of_heat_by_branch": {"1": 15, "2": 19, "3": 20, "4": 9, "5": 12, "6": 5, "7 to 102": 19}, "modes_that_carry_the_most_heat": [{"branch": 3, "at": "q = (0, 0, 1/3)", "equivalent_wavevectors": 2, "frequency_cm-1": 26, "speed_km_per_s": 4.2, "lifetime_ps": 50, "percent_of_heat": 7.6}, {"branch": 3, "at": "q = (0, 1/9, 0)", "equivalent_wavevectors": 2, "frequency_cm-1": 31, "speed_km_per_s": 4.1, "lifetime_ps": 40, "percent_of_heat": 5.5}, {"branch": 5, "at": "q = (0, 1/9, 1/3)", "equivalent_wavevectors": 4, "frequency_cm-1": 41, "speed_km_per_s": 3.8, "lifetime_ps": 22, "percent_of_heat": 4.6}, {"branch": 2, "at": "q = (0, 1/9, 0)", "equivalent_wavevectors": 2, "frequency_cm-1": 20, "speed_km_per_s": 2.7, "lifetime_ps": 52, "percent_of_heat": 3.1}, {"branch": 2, "at": "q = (1/3, 0, −1/3)", "equivalent_wavevectors": 2, "frequency_cm-1": 30, "speed_km_per_s": 2.9, "lifetime_ps": 28, "percent_of_heat": 2.5}, {"branch": 2, "at": "q = (0, 0, 1/3)", "equivalent_wavevectors": 2, "frequency_cm-1": 18, "speed_km_per_s": 2.5, "lifetime_ps": 46, "percent_of_heat": 2.5}, {"branch": 1, "at": "q = (1/3, 0, −1/3)", "equivalent_wavevectors": 2, "frequency_cm-1": 24, "speed_km_per_s": 2.5, "lifetime_ps": 36, "percent_of_heat": 2.3}, {"branch": 4, "at": "q = (1/3, 0, 0)", "equivalent_wavevectors": 2, "frequency_cm-1": 42, "speed_km_per_s": 4.3, "lifetime_ps": 12, "percent_of_heat": 2.3}], "heat_capacity_weighted_anharmonic_linewidth_percent_of_frequency": 2.4, "cubic_forces_at_classical_thermal_displacements_percent_of_harmonic": 15, "four_phonon_percent_of_heat_carrying_phonons_scattering": 9, "tunnelling_percent_of_conductivity": 17}, "structure": {"cell": {"a": 12.348, "b": 5.107, "c": 16.091, "beta": 105.7}, "sites": [["Ho", "8f", 0.1185, 0.2485, 0.0363], ["Te", "8f", 0.1213, 0.2202, 0.698], ["Te", "8f", 0.1285, 0.219, 0.3747], ["O", "4e", 0, 0.6513, 0.25], ["O", "8f", 0.0236, 0.0806, 0.5949], ["O", "8f", 0.0702, 0.3914, 0.4557], ["O", "8f", 0.1467, 0.4433, 0.1664], ["O", "8f", 0.208, 0.0461, 0.947], ["O", "8f", 0.2464, 0.0629, 0.6257]], "relaxed_in": "r²SCAN", "starting_structure": "a measured one from the Crystallography Open Database"}, "ground_state": {"method": "r²SCAN", "program": "our DFT code", "energy_above_hull_meV_per_atom": 0, "magnetic_order_without_4f_moments": "none"}, "notes_on_the_results": {"notes": ["The direction of the lowest principal value lies 26° from the normal to a and b.", "The conductivity would be 8% higher without four-phonon scattering, and unchanged in the relaxation-time approximation.", "Our own correction for the longest sound waves, which phono3py's mesh samples poorly, gives 16% of the conductivity.", "The grains' walls are taken to scatter every phonon. The conductivity in grains includes 0.42 W/(m K) of tunnelling, which was calculated again with the walls' scattering added to the modes' widths. The values by axis within one grain include tunnelling.", "Tunnelling isn't calculated again for the mean values without four-phonon scattering and with one isotope of each element, but is held at 0.42 W/(m K).", "By the fitted force constants, the lowest optical mode at Γ is 40 cm⁻¹, moving the atoms mostly along b, with 42% of its kinetic energy on Te (24% on Te2 and 17% on Te1), 39% on Ho and 20% on O; and the lowest mode of the waves that double the cell, at q = (0, 0, 1/2), is 25 cm⁻¹, with 49% of its kinetic energy on Te (27% on Te2 and 23% on Te1), 34% on Ho and 17% on O. Under 40 cm⁻¹ the fit can be off by tens of cm⁻¹, and can hide a weak instability. A mode can be low because its atoms are heavy, so these shares needn't show which atom is held most loosely.", "A separate calculation of its harmonic spectrum, by frozen waves, found no imaginary mode at its own wavevectors."]}, "run_times": {"this_property": ["Drawing of randomly displaced supercells: 4 s on 4 vCPUs (AMD EPYC).", "Our DFT code, r²SCAN single point, 74 runs: from 10 s (102 atoms, 2 k-points) to 61 s (170 atoms, 4 k-points) on 16 vCPUs, summing to 33 min.", "Our DFT code, r²SCAN DFPT permittivity and Born charges with their ground state (34 atoms, 25 k-points, 192-point k-mesh for the field's response in a reduced basis): 22 min on 16 vCPUs (Intel Xeon).", "phono3py and FourPhonon, phonon Boltzmann transport with three-phonon scattering and randomly sampled four-phonon processes, after a fit of force constants to given forces (34 atoms, 162 three-phonon q-points): 11 min on 16 vCPUs (Intel Xeon).", "Together these used 17 vCPU-hours."]}}